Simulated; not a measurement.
{"formula": "CaMg2Bi2", "space_group": "P-3m1", "property": "doping limits", "method": {"name": "r²SCAN+rVV10 supercells of the charged native defects, at one k-point, corrected for their size, and set against HSE06's band edges", "program": "VASP 6.6.1, with our DFT code for the band edges and the permittivity, and pydefect 0.10.1 for the correction", "known_error": "Where two crystals' limits differed by 0.75 eV or more, the one with the lower value had reached the higher measured carrier density in 26 of 26 p-type pairs, mostly against three oxides, and 36 of 47 n-type ones, and in wide gaps the limits can be too hopeful by 0.7 eV or more."}, "notes": ["The limits are from vacancies of Ca, Mg and Bi; interstitial Ca, Mg and Bi; the antisites Bi on Ca, Bi on Mg, Ca on Bi and Mg on Bi. Net charges are in brackets, with any spin. With its electrons paired, each is taken at its usual charges, or, if it has none, at growing charges of both signs, up to one that is too great for it, and beyond 4 only as far as its ions' full charges lead. Unpaired electrons are tried where one of those states has a level for them. A listed state needn't be the defect's stable one anywhere in the gap, and at a high charge may include carriers that the host traps beside it. The supercell has 50 atoms, and its images lie 11.2 Å apart. There, at one mean-value k-point, away from Γ, VASP relaxed 86 defect structures with PBEsol, and then, with r²SCAN+rVV10, each defect's best at each charge that it held. A relaxation stops, often at its first step in the second functional, once it is predicted to gain under 4 meV more in the first or 8 meV in the second, and that gain is counted. One that runs out of steps may have up to 50 meV left. The size correction (after Kumagai and Oba) uses a static permittivity of 16.1 to 18.0 by axis.", "A limit is the Fermi level at which the first of these native defects costs nothing, and says nothing of whether a dopant dissolves or is shallow.", "The remaining notes are on the crystal's structure and ground state.", "The ground state's two gaps alone don't show whether spin–orbit coupling has inverted the bands.", "Without spin–orbit coupling, the gap in r²SCAN+rVV10 of a compound of Pb, Bi or Po can be far wider than the real one, as it is in PbTe and Bi₂Te₃.", "With spin–orbit coupling a gap in r²SCAN+rVV10 is usually too narrow, unless the bands are inverted, so it needn't be nearer the real one than the gap without."], "values": {"host_band_gap_eV": 1.12, "p_type_limit_above_valence_band_eV": -0.53, "n_type_limit_below_conduction_band_eV": -0.06, "growth_for_these_limits": "the best for each doping"}, "structure": {"cell": {"a": 4.735, "c": 7.652}, "sites": [["Ca", "1a", 0, 0, 0], ["Mg", "2d", "1/3", "2/3", 0.3715], ["Bi", "2d", "1/3", "2/3", 0.7591]], "relaxed_in": "r²SCAN+rVV10", "starting_structure": "a measured one from the Crystallography Open Database"}, "ground_state": {"method": "r²SCAN+rVV10", "program": "our DFT code", "energy_above_hull_meV_per_atom": 0, "magnetic_order": "none"}, "notes_on_the_results": {"notes": ["Aligned by the mean electrostatic potential, HSE06's valence-band top lies 0.13 eV below r²SCAN+rVV10's, and its conduction-band bottom 0.01 eV below r²SCAN+rVV10's, whose gap is 1.00 eV with the supercell's settings. These values leave out spin–orbit coupling, which narrows the ground state's gap by 0.58 eV. The chemical potentials are bounded by the crystal's competing phases, calculated in our DFT code with r²SCAN+rVV10 at 0 K. Any lower form of its own formula is ignored.", "p-type limit: −0.53 eV, counted from the valence-band top into the gap, and so inside the band. Only with the Fermi level there would interstitial Ca (2+) and interstitial Mg (2+) cost nothing. This is in the growth that favours p-type doping most, with chemical potentials, counted from the elements at 0 K, of −1.92 eV for Ca, −0.79 eV for Mg and 0.00 eV for Bi, in equilibrium with elemental Bi.", "In that growth, with the Fermi level at the valence-band top, the formation energies, in the order in which the donors would pin it, are 1.05 eV for interstitial Ca (2+), 1.05 eV for interstitial Mg (2+), 2.03 eV for interstitial Bi (3+), 0.77 eV for Bi on Mg (+), 0.96 eV for Bi on Ca (+), 2.11 eV for interstitial Bi (2+, spin 1/2), 3.56 eV for the Bi vacancy (3+), 4.31 eV for Mg on Bi (3+), 2.94 eV for the Bi vacancy (2+, spin 1/2), 1.50 eV for interstitial Mg (+, spin 1/2), 5.19 eV for Ca on Bi (3+), 4.05 eV for Mg on Bi (2+, spin 1/2), 2.33 eV for interstitial Bi (+), 5.12 eV for Ca on Bi (2+, spin 1/2), 2.58 eV for the Bi vacancy (+), 4.09 eV for Mg on Bi (+, spin 1) and 5.47 eV for Ca on Bi (+, spin 1). Where a defect costs more at a greater charge, by these energies it never takes that charge with the Fermi level in the gap. Interstitial Ca (2+) has 6 Mg at 3.16 Å, 6 Bi at 3.31 Å and 2 Ca at 3.89 Å.", "n-type limit: −0.06 eV, counted from the conduction-band bottom into the gap, and so inside the band. Only with the Fermi level there would the Mg vacancy (2−) cost nothing. By HSE06's edges that is too near the edge to tell whether n-type doping is hindered. This is in the growth that favours n-type doping most, with chemical potentials, counted from the elements at 0 K, of −1.00 eV for Ca, 0.00 eV for Mg and −1.24 eV for Bi, in equilibrium with elemental Mg and solid Ca₂MgBi₂ from OQMD.", "In that growth, with the Fermi level at the conduction-band bottom, the formation energies, in the order in which the acceptors would pin it, are 0.12 eV for the Mg vacancy (2−), 0.50 eV for the Ca vacancy (2−), 2.13 eV for Mg on Bi (3−), 2.20 eV for the Bi vacancy (3−), 1.90 eV for Mg on Bi (2−, spin 1/2), 2.00 eV for the Bi vacancy (2−, spin 1/2), 3.66 eV for Bi on Ca (3−), 4.01 eV for interstitial Bi (3−), 3.56 eV for Bi on Ca (2−, spin 1/2), 3.85 eV for interstitial Bi (2−, spin 1/2), 1.98 eV for the Bi vacancy (−, spin 1), 1.99 eV for Mg on Bi (−, spin 1), 3.47 eV for interstitial Bi (−), 3.56 eV for Bi on Ca (−) and 4.08 eV for Ca on Bi (−). Where a defect costs more at a greater charge, by these energies it never takes that charge with the Fermi level in the gap. Around the Mg vacancy (2−), its 4 nearest Bi (at first 2.91 to 2.97 Å away) move by up to 0.2 Å outwards and 0.1 Å inwards, and its 3 nearest Mg (at first 3.37 Å away) move about 0.2 Å inwards.", "Bi on Ca (3+), Bi on Ca (2+), Bi on Mg (3+), Bi on Mg (2+), Ca on Bi (5+), Ca on Bi (4+), Mg on Bi (5+) and Mg on Bi (4+) are left out, since each doesn't hold that charge here, and takes electrons from the valence band or from distant atoms. Bi on Ca (5−), Ca on Bi (3−) and Ca on Bi (2−) are left out, since each doesn't hold that charge here, and gives electrons to the conduction band or to distant atoms. Whether a defect holds a charge was tested only in PBEsol or r²SCAN, so a state that is left out might be held with the Fermi level between r²SCAN's band edge and HSE06's. The p-type limit lies beyond r²SCAN's own band edge, so such a state could pin the Fermi level sooner. A hole or an electron in a wide orbital that is made of a band's own states is taken to move with that band's edge from r²SCAN to HSE06. The formation energies above include that change, which is −0.01 eV for interstitial Mg (+, spin 1/2), −0.01 eV for the Bi vacancy (−, spin 1), −0.03 eV for Mg on Bi (3−) and −0.01 eV for Mg on Bi (2−, spin 1/2)."]}, "run_times": {"this_property": ["Our DFT code, r²SCAN single point, 2 runs (5 atoms): 6 s (75 k-points) and 9 s (288 k-points) on 4 vCPUs (Intel Xeon).", "Our DFT code, r²SCAN single point with band energies, 3 runs (5 atoms): from 6 s (75 k-points, bands at 25 k-points) to 10 s (75 k-points, bands at 68 k-points) on 4 vCPUs, summing to 22 s.", "Our DFT code, HSE06 single point (5 atoms, 144 k-points): 21 s on 16 vCPUs (AMD EPYC).", "Our DFT code, r²SCAN DFPT Γ-point phonons, permittivity and Born charges with their ground state (5 atoms, 196 k-points, further k-points of its own for the field's response): 39 s on 16 vCPUs (AMD EPYC).", "pydefect, finite-size charge corrections, 124 runs: 2 to 4 s each on 4 vCPUs, summing to 5.5 min.", "Its runs, timed or not, include those on the perfect crystal, and any on an element, but not those behind its hull of competing phases."]}}